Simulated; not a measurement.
{"formula": "La3Rh9GeB2", "space_group": "P-3m1", "property": "orbital make-up of the electronic states", "method": {"name": "r²SCAN, with Löwdin's projections of the states", "program": "our DFT code", "known_error": "In our tests on 61 crystals, our DFT code and VASP agreed within 0.05 eV on a centre and 1 point on a share nine times in ten, but another choice of orbitals often changes a share by 10 to 60% of itself, and typically moves a centre by 0.1 eV, or by 0.3 for an early metal's d and 0.7 for a metal's p."}, "notes": ["Our DFT code projects the states on free atoms' orbitals, made orthogonal by Löwdin's method, and our own script averages over energy, so counts and shares are approximate.", "A shell's centre is the mean energy of the middle 80% of its filled states, over all its element's atoms, and its marks are the means around their 10% and 90% points. Its count includes its share of the bonds, so a formally empty shell has one too.", "Energies are from the Fermi level, and states are counted down to −12 eV, or −17 for La 5d, Ge 4s, Ge 4p and B 2p. A shell may have gaps between its marks, so its centre is a mean and needn't be a level. Weight in a distant band can pull a mark far out, and the centre too.", "Densities of states are of both spins, and are converged to about 5%, except beside narrow peaks and in dips. Those at the Fermi level are averaged over about 0.1 eV, so beside a steep edge they take in its tail.", "The rest of the states lies in shells that aren't named, such as most elements' outer s, or in no orbital, as between the atoms. Most metals' empty p shells aren't projected on, so their neighbours' counts and shares take in part of that weight.", "The d shell of La is wide enough to take in part of the neighbours' states, so its weight in the filled states and at the Fermi level can be too high.", "The f shell of La is empty in the free atom, so its count is mixed in from other states, and its weight in the filled states and at the Fermi level depends much on the projection."], "values": {"filled_shells": {"La 5d": {"electrons_per_atom": 2.0, "centre_eV": -2.51, "lower_mark_eV": -4.7, "upper_mark_eV": -0.9}, "La 4f": {"electrons_per_atom": 0.2, "centre_eV": -1.82, "lower_mark_eV": -3.7, "upper_mark_eV": -0.8}, "Rh 4d": {"electrons_per_atom": 8.3, "centre_eV": -2.23, "lower_mark_eV": -4.5, "upper_mark_eV": -0.7}, "Ge 4s": {"electrons_per_atom": 1.3, "centre_eV": -9.71, "lower_mark_eV": -10.4, "upper_mark_eV": -6.0}, "Ge 4p": {"electrons_per_atom": 2.8, "centre_eV": -3.72, "lower_mark_eV": -5.5, "upper_mark_eV": -1.2}, "B 2p": {"electrons_per_atom": 2.3, "centre_eV": -4.37, "lower_mark_eV": -5.8, "upper_mark_eV": -1.4}}, "states_at_the_fermi_level_per_eV_per_atom": 0.73, "mean_states_per_eV_per_atom_in_ranges_from_the_fermi_level": {"−1.5 to 0 eV": 1.26, "−0.3 to 0 eV": 0.89, "0 to 0.3 eV": 0.32, "0 to 1.5 eV": 0.34}, "shares_at_the_fermi_level_percent": {"Rh 4d": 92, "La 5d": 2, "B 2p": 1, "the rest": 4}, "states_at_the_fermi_level_per_eV_per_atom_of_its_element": {"La 5d": 0.083, "La 4f": 0.015, "Rh 4d": 1.13, "Ge 4s": 0.002, "Ge 4p": 0.044, "B 2p": 0.037}}, "structure": {"cell": {"a": 6.152, "c": 7.614}, "sites": [["La", "1a", 0, 0, 0], ["La", "2d", "1/3", "2/3", 0.3356], ["Rh", "3e", 0.5, 0, 0], ["Rh", "6i", 0.1783, 0.8217, 0.6872], ["Ge", "1b", 0, 0, 0.5], ["B", "2d", "1/3", "2/3", 0.8548]], "relaxed_in": "r²SCAN", "starting_structure": "a calculated one from the Alexandria database"}, "ground_state": {"method": "r²SCAN", "program": "our DFT code", "energy_above_hull_meV_per_atom": 54, "magnetic_order": "none"}, "notes_on_the_results": {"notes": ["Within 1.5 eV of the Fermi level the density of states, per eV and atom and averaged over about 0.1 eV, is highest (2.67) at −1.30 eV. Within 1.5 eV of the Fermi level it is lowest (0.065) at +0.45 eV."]}, "run_times": {"this_property": ["Our DFT code, r²SCAN single point with density of states (15 atoms, 245 k-points, 1,521-point k-mesh for the density of states): 25 s on 16 vCPUs (AMD EPYC)."]}}